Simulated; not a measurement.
{"formula": "HfTi5Pt6", "space_group": "Cmmm", "property": "electric field gradients and quadrupole couplings", "method": {"name": "r²SCAN", "program": "dft", "known_error": "These runs use the DFT code's usual PAW data, as the ground state did."}, "notes": ["The gradients are for atoms at rest. Vzz is the tensor's principal value of largest size. A coupling is the size of eQVzz/h, for the isotope's tabulated quadrupole moment Q (Stone, IAEA, INDC(NDS)-0833, 2021). A site's number counts its element's sites in the structure's order.", "Spin–orbit coupling is left out, which can move the gradients at and beside Hf and Pt. In our tests it moved some heavy elements' by next to nothing, and Bi's in Bi₂Se₃ by over half.", "The gradients are those of the magnetic state, whose order, uneven filling of the orbitals or slight distortion can give a site a gradient or an asymmetry that the structure's symmetry forbids. Where it makes a site's atoms differ, the largest is given. An NQR line leaves out the hyperfine field of that order, which would split it.", "The remaining notes are on the crystal's structure and ground state.", "r²SCAN can give a metal moments that are too large, or that the real one lacks, and can choose the wrong order."], "caution": "Some of these results are doubtful; see the notes after them.", "values": {"sites": {"Hf": {"Vzz_1e21_V_per_m2": -7.27, "asymmetry": 0.1, "isotope": "177Hf", "quadrupole_coupling_size_MHz": 592, "highest_NQR_line_MHz": 127}, "Ti1": {"Vzz_1e21_V_per_m2": 0.81, "asymmetry": 0.53, "isotope": "49Ti", "quadrupole_coupling_size_MHz": 4.82, "highest_NQR_line_MHz": 1.0}, "Ti2": {"Vzz_1e21_V_per_m2": 0.36, "asymmetry": 0.33, "isotope": "49Ti", "quadrupole_coupling_size_MHz": 2.13, "highest_NQR_line_MHz": 0.451}, "Ti3": {"Vzz_1e21_V_per_m2": 0.76, "asymmetry": 0.33, "isotope": "49Ti", "quadrupole_coupling_size_MHz": 4.52, "highest_NQR_line_MHz": 0.959}, "Pt1": {"Vzz_1e21_V_per_m2": -8.16, "asymmetry": 0.08, "Vzz_axis": "along c"}, "Pt2": {"Vzz_1e21_V_per_m2": -9.5, "asymmetry": 0.06, "Vzz_axis": "at 39° to its shortest bond (to Ti)"}}}, "structure": {"cell": {"a": 4.019, "b": 12.06, "c": 7.808}, "sites": [["Hf", "2a", 0, 0, 0], ["Ti", "2d", 0, 0, 0.5], ["Ti", "4i", 0, 0.3247, 0], ["Ti", "4j", 0, 0.3339, 0.5], ["Pt", "4l", 0, 0.5, 0.2529], ["Pt", "8n", 0, 0.1674, 0.2544]], "relaxed_in": "r²SCAN", "starting_structure": "a calculated one from the Alexandria database"}, "ground_state": {"method": "r²SCAN", "program": "dft", "energy_above_hull_meV_per_atom": 53, "magnetic_order": "ferrimagnetic"}, "notes_on_the_results": {"notes": ["By Löwdin's projections in the DFT code, Pt1's d orbitals hold 8.90 electrons, and dxy + dx²−y² − (dxz + dyz)/2 − dz² is −0.01, with z along the axis of Vzz; Pt2's d orbitals hold 8.90 electrons, and dxy + dx²−y² − (dxz + dyz)/2 − dz² is 0.00, with z along the axis of Vzz. These counts move charge from anions to cations, so they compare only between sites with like neighbours, and to about 0.03 electron. A positive imbalance makes Vzz more positive, but uneven p orbitals, which aren't counted, often outweigh it.", "The gradient at Pt1 and Pt2 is what is left of large parts that cancel.", "At Hf, Ti1, Ti2 and Ti3, a coarser mesh of k-points may change the gradient by up to a quarter, or by 0.04 × 10²¹ V/m² where it is small.", "We haven't compared a gradient at Pt1 and Pt2 with measurement, so the known error doesn't cover it."]}, "run_times": {"this_property": ["r²SCAN single point with electric field gradients (12 atoms, 960 k-points, spin-polarised): 88 s on 16 vCPUs (Intel Xeon).", "r²SCAN single point with electric field gradients on a coarser k-mesh as a check (12 atoms, 480 k-points, spin-polarised): 4.9 min on 4 vCPUs (Intel Xeon).", "r²SCAN single point (12 atoms, 576 k-points, spin-polarised): 49 s on 16 vCPUs (AMD EPYC).", "Together these used 56 vCPU-minutes."]}}